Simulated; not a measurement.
{"formula": "LiNb3Cl8", "space_group": "Cmce", "property": "elastic stiffness", "method": {"name": "r²SCAN, from the stresses under strains of about 1% with the atoms relaxed, at 0 K", "program": "dft", "known_error": "In our tests of r²SCAN on semiconductors and insulators without moments, the bulk modulus was typically 6% from the measured one (167 crystals), and the shear modulus 4%, mostly too high (57)."}, "notes": ["The constants are the independent ones, in Voigt's notation, with x along a and y in the plane of a and b.", "The first three moduli are a polycrystal's, as Hill's means of Reuss's and Voigt's bounds, and they give the sound speeds and the Debye temperature. The hydrostatic bulk modulus is a single crystal's, in the limit of zero pressure. The minimum conductivity is Cahill's estimate of what vibrations alone would carry in the same solid fully disordered, at high temperature, and isn't the crystal's.", "An elastically stable crystal can still have unstable vibrations."], "structure": {"cell": {"a": 12.882, "b": 13.299, "c": 13.506}, "sites": [["Li", "8f", 0, 0.0815, 0.0862], ["Nb", "8d", 0.3396, 0, 0], ["Nb", "8f", 0, 0.0907, 0.3776], ["Nb", "8f", 0, 0.1246, 0.5898], ["Cl", "8d", 0.1343, 0, 0], ["Cl", "8f", 0, 0.0406, 0.7527], ["Cl", "8f", 0, 0.2061, 0.207], ["Cl", "8f", 0, 0.2438, 0.96], ["Cl", "16g", 0.1876, 0.1094, 0.3566], ["Cl", "16g", 0.188, 0.147, 0.6072]], "relaxed_in": "r²SCAN", "starting_structure": "a calculated one from the Materials Project"}, "values": {"bulk_modulus_GPa": 24.3, "shear_modulus_GPa": 13.4, "young_modulus_GPa": 34.0, "poisson_ratio": 0.27, "elastically_stable": true, "elastic_constants_GPa": {"C11": 39.8, "C12": 13.8, "C13": 13.6, "C22": 44.2, "C23": 16.8, "C33": 47.1, "C44": 15.8, "C55": 12.3, "C66": 10.8}, "density_g_per_cm3": 3.27, "hydrostatic_bulk_modulus_GPa": 24.1, "bulk_modulus_bounds_GPa": [24.1, 24.4], "shear_modulus_bounds_GPa": [13.3, 13.6], "universal_anisotropy_index": 0.11, "bulk_over_shear_modulus": 1.81, "young_moduli_along_x_y_z_GPa": [33.8, 36.0, 38.7], "linear_compressibilities_along_x_y_z_per_TPa": [16.6, 13.0, 11.8], "longitudinal_sound_speed_km_per_s": 3.59, "transverse_sound_speed_km_per_s": 2.03, "mean_sound_speed_km_per_s": 2.26, "debye_temperature_K": 233, "minimum_lattice_thermal_conductivity_W_per_m_K": 0.51}, "ground_state": {"method": "r²SCAN", "program": "dft", "energy_above_hull_meV_per_atom": 0, "magnetic_order": "none"}, "notes_on_the_results": {"notes": ["The remaining notes are on the crystal's structure and ground state.", "At its size, the gap in r²SCAN is typically 20 to 40% too narrow, by our tests, and can be under half the real one."]}, "run_times": {"this_property": ["r²SCAN relaxation in a fixed cell for the elastic constants, 7 runs (48 atoms, 32 k-points): from 34 s (3 steps) to 2.1 min (6 steps) on 16 vCPUs (Intel Xeon), summing to 10 min."]}}